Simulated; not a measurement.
{"formula": "TaNb3Mo", "space_group": "Cm", "property": "plasma frequency and Fermi velocity", "method": {"name": "r²SCAN", "program": "The DFT code and BoltzTraP2 26.3.1", "known_error": "In our tests on 28 metals, its plasma frequencies missed the measured ones by 13% in the median and were mostly too high, most of all in the magnets Fe and FeSn, at 1.7 and 2.6 times the measured."}, "notes": ["BoltzTraP2 interpolated the bands from 13994 irreducible k-points. The sums over the Fermi surface are at 300 K, without spin–orbit coupling. The plasma frequency is Drude's, unscreened. All electrons are taken to have one mean free path λ, which isn't calculated. Correlations that make electrons heavier are left out."], "caution": "The crystal's structure or ground state is in some doubt; see the notes after the results.", "structure": {"cell": {"a": 13.507, "b": 4.525, "c": 2.892, "beta": 98.71}, "sites": [["Ta", "2a", 0, 0, 0], ["Nb", "2a", 0.1942, 0, 0.7659], ["Nb", "2a", 0.3984, 0, 0.57], ["Nb", "2a", 0.7963, 0, 0.192], ["Mo", "2a", 0.597, 0, 0.3878]], "relaxed_in": "r²SCAN", "starting_structure": "a calculated one from the Alexandria database"}, "values": {"plasma_frequency_eV": 6.43, "rms_fermi_velocity_1e5_m_per_s": 5.13, "resistivity_times_mean_free_path_1e-16_ohm_m2": 6.77, "lowest_plasma_frequency_eV": 5.86, "highest_plasma_frequency_eV": 6.98, "resistivity_times_mean_free_path_along_best_axis_1e-16_ohm_m2": 6.04, "resistivity_times_mean_free_path_along_worst_axis_1e-16_ohm_m2": 7.69}, "ground_state": {"method": "r²SCAN", "program": "dft", "energy_above_hull_meV_per_atom": 38, "magnetic_order": "none"}, "notes_on_the_results": {"notes": ["The plasma frequency is 6.98 eV at 12° from [10−1], 6.39 at 24° from the normal to the ab plane and 5.86 along b, with a root mean square of 6.43. On their own k-mesh, these sums have 1.05 states per eV and atom at the Fermi level.", "The resistivity times λ is 6.04 × 10⁻¹⁶ Ω m² at 19° from [10−1], 6.77 at 31° from the normal to the ab plane and 7.69 along b, with a harmonic mean of 6.77.", "The remaining notes are on the crystal's structure and ground state.", "Another structure of this formula, one from Alexandria in space group P-1, lies 21 meV per atom below the crystal."]}, "run_times": {"this_property": ["r²SCAN single point with band energies, 5 runs (5 atoms, 480 k-points): from 33 s to 47 s (both of those: bands at 320 k-points) on 4 vCPUs (Intel Xeon), summing to 3.2 min.", "r²SCAN single point with band energies, 11 runs (5 atoms, 480 k-points): from 16 s (bands at 1,631 k-points) to 39 s (bands at 2,332 k-points) on 16 vCPUs, summing to 5.5 min.", "BoltzTraP2, band interpolation and Boltzmann transport, 3 runs (5 atoms, 6 bands): from 14 s (257 irreducible k-points) to 29 s (1,859 irreducible k-points) on 4 vCPUs (AMD EPYC), summing to 57 s.", "BoltzTraP2, band interpolation and Boltzmann transport, 2 runs (5 atoms, 6 bands): 62 s (4,893 irreducible k-points) and 11 min (13,994 irreducible k-points) on 32 vCPUs.", "Together these used 8.2 vCPU-hours."]}}